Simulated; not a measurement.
{"material": "amorphous SiO₂/largely crystalline HfO₂ with an oxide layer of 75% P and 25% Pa", "family": "dipole layers between amorphous silica and largely crystalline hafnia", "design": {"dopant": "P", "codopant": "Pa", "share": 25}, "added_cations_1e14_per_cm2": {"P": 5.44, "Pa": 1.81}, "method": "Learned potentials made this structure. NEP89 quenched the two films, and PET-MAD relaxed them, and then, with every mass set to 25 u, melted the middle of the stack at 5000 K, held it at 3200 K for 4.5 ps, cooled it to 1400 K in 9 ps and then to 100 K, and relaxed it. r²SCAN at 500 eV (PAW, Γ point, dipole correction) then relaxed it for up to 12 steps, towards 0.12 eV/Å. Atoms tagged 0 stayed where the potentials put them, and those tagged 2 moved as one body. The undoped stacks' and crystalline oxides' values were calculated beforehand in the DFT code, with the same PAW files. A threshold shift is the vacuum step of a blank, which is the same stack with a layer of HfO₂, less this stack's. In trials with P alone, no chain of bonds joined the silica to the hafnia in 3 of 16 cells. The shift of such a cell is that of two separate faces with the oxide between them, and not of a bonded gate stack.", "check_against_measurements": "This method missed its check: for six elements, differences between mean shifts were 0.32 V off, where 0.25 was allowed and predicting no change gives 0.44. That supports a large change's direction, and not its size. The other quantities are unchecked. No measured shift was compared for P. No measured shift was compared for Pa.", "limits": "There is no silicon channel, gate metal or fixed charge, and the layer was put at the interface by hand. The potentials have no explicit long-range electrostatics. PET-MAD's energies favour large dipoles more than r²SCAN's do, so it probably exaggerates differences between layers. The slab's free faces can set its gap. The melt's height is fixed by an assumed volume for each oxide, which the added thickness mostly repeats.", "note": "This is one small glass. Its step scatters from glass to glass by 0.6 to 1.2 V, depending on the layer, so only the mean of many is a prediction. A state's shares are as the DFT code divides it among the atoms, and another division would give other shares.", "zero_of_the_shifts": "The blank only adds HfO₂ to HfO₂, which should shift nothing, yet its vacuum step lies 0.26 ± 0.05 V from that of the stack with no layer, for an unknown cause. So the zero of these shifts is unsure by about that much, and those from the blank were mostly more negative than the measured ones.", "threshold_shift_of_all_cells_V": {"mean": -0.594, "standard_error": 0.094, "cells": 126, "mean_from_the_stack_with_no_layer": -0.326}, "r2SCAN": {"vacuum_step_hafnia_less_silica_eV": 0.061, "slab_gap_eV": 2.068, "highest_filled_state_shares": {"O": 0.95, "Si": 0.0, "Hf": 0.05, "P": 0.0, "Pa": 0.0}, "lowest_empty_state_shares": {"O": 0.09, "Si": 0.0, "Hf": 0.01, "P": 0.0, "Pa": 0.9}, "threshold_shift_V": -1.068, "largest_force_left_eV_per_angstrom": 0.108, "dopants": {"P": {"effective_coordination_number": 3.92, "oxygen_bond_angstrom": 1.535, "share_of_its_oxygens_on_Si": 0.13, "share_of_its_oxygens_on_Hf": 0.61}, "Pa": {"effective_coordination_number": 5.62, "oxygen_bond_angstrom": 2.174, "share_of_its_oxygens_on_Si": 0.0, "share_of_its_oxygens_on_Hf": 0.55}}, "Si_O_Si_bridges": 45, "oxygens_on_one_Si": 6, "O_O_bonds": 0}, "structure_from_the_learned_potentials": {"cell_angstrom": [10.5, 10.5, 30.0], "elements": "O Si O Si O O O O O O Si O Si O O O O Si O Si O O O Si O O Si O O O O Si Si Si O O Si O Si O O O O O O O Si Si Si O Si O Si Si O Si O O O O Si O Si Si O O O O O O Si O O Hf O O Hf Hf Hf Hf O Hf O O Hf O Hf Hf Hf Hf O Hf O O O Hf O O Hf Hf O O O O O O O O O O O Hf Hf O O O O O Hf O Hf Hf O Hf Hf O O O Hf O O O O O O O Hf O O O O O O O O O O O O O P O O O P P O O O P O O Pa O O O P O O O Pa P", "tags": "0111001110100100101001000110011000001110001100011101000001111011111110112112122221121222211112211221122221221212112122212112111222211211111212111111111111111111111111111111", "positions_angstrom": [[3.092, 1.121, 7.519], [10.263, 7.172, 12.156], [5.049, 6.164, 9.972], [5.848, 9.035, 10.812], [2.183, 6.984, 5.728], [3.866, 6.94, 7.768], [1.736, 2.524, 9.096], [10.474, 7.111, 10.537], [4.546, 1.238, 9.998], [9.058, 6.115, 8.437], [3.505, 0.105, 10.541], [5.565, 9.463, 7.361], [1.804, 0.98, 8.484], [7.923, 3.843, 13.294], [3.583, 2.873, 5.705], [0.832, 9.074, 6.366], [9.484, 1.838, 10.36], [8.568, 6.41, 6.927], [2.143, 10.447, 9.664], [7.041, 9.083, 7.922], [3.903, 4.361, 8.002], [9.754, 5.719, 12.648], [1.005, 6.893, 8.039], [4.42, 4.039, 6.488], [9.868, 6.897, 6.037], [5.848, 7.776, 11.838], [5.957, 1.362, 10.797], [9.535, 0.22, 5.358], [8.294, 2.97, 7.988], [0.796, 1.003, 12.017], [4.252, 9.176, 10.462], [8.001, 0.454, 5.891], [0.483, 0.132, 6.093], [3.167, 1.306, 5.914], [6.786, 10.088, 5.153], [8.024, 4.979, 6.304], [1.777, 3.883, 9.976], [6.46, 5.302, 11.968], [7.101, 3.855, 11.912], [7.524, 7.674, 7.168], [7.779, 2.079, 5.712], [0.487, 0.898, 7.54], [6.836, 8.855, 9.523], [10.199, 3.136, 12.631], [7.997, 10.326, 7.42], [5.934, 3.531, 6.694], [3.774, 6.914, 6.124], [8.268, 2.577, 9.554], [2.112, 1.876, 12.305], [3.228, 0.725, 12.026], [7.532, 3.424, 6.636], [5.51, 5.798, 14.598], [3.947, 5.738, 8.875], [5.308, 9.598, 5.764], [4.627, 8.132, 5.412], [0.841, 7.464, 6.516], [4.285, 0.281, 5.346], [7.028, 1.546, 9.623], [6.235, 10.433, 11.55], [9.31, 8.364, 12.656], [9.842, 1.696, 11.962], [4.343, 5.45, 5.66], [0.01, 6.194, 9.187], [5.302, 6.279, 11.566], [7.941, 3.845, 10.521], [0.36, 4.656, 9.65], [2.178, 3.264, 11.455], [2.732, 5.226, 9.857], [8.848, 0.793, 12.859], [1.712, 0.873, 5.281], [9.478, 4.338, 13.458], [6.048, 2.608, 11.837], [3.701, 3.101, 22.84], [3.46, 1.482, 17.524], [2.365, 4.522, 21.139], [8.901, 8.347, 24.795], [9.127, 9.761, 14.092], [10.198, 3.096, 24.423], [2.287, 8.349, 23.322], [4.95, 3.097, 24.424], [6.422, 10.097, 23.033], [8.638, 3.225, 20.505], [0.142, 2.992, 20.167], [8.95, 6.596, 22.837], [8.61, 10.004, 20.505], [8.901, 1.349, 24.795], [10.198, 6.596, 24.423], [10.199, 10.096, 24.424], [7.535, 1.347, 23.319], [9.525, 4.663, 16.955], [0.362, 6.478, 20.396], [3.722, 10.171, 20.698], [9.401, 2.661, 16.97], [8.95, 10.095, 22.838], [3.652, 8.35, 24.798], [3.687, 2.952, 20.759], [2.33, 1.312, 21.218], [3.652, 4.853, 24.799], [2.286, 4.85, 23.323], [0.893, 8.319, 19.776], [4.328, 3.628, 14.148], [0.842, 4.847, 24.845], [3.652, 1.35, 24.797], [8.902, 4.848, 24.796], [1.173, 6.599, 23.034], [1.553, 8.187, 17.913], [8.952, 3.097, 22.836], [6.095, 8.346, 24.843], [9.369, 8.303, 19.419], [6.423, 3.096, 23.034], [1.245, 7.498, 12.901], [4.949, 10.096, 24.424], [1.003, 1.257, 19.541], [7.739, 8.373, 21.278], [6.094, 1.346, 24.846], [2.562, 2.754, 19.007], [1.173, 3.097, 23.036], [1.173, 10.099, 23.035], [7.536, 4.847, 23.319], [8.068, 1.398, 21.132], [2.285, 1.348, 23.323], [8.554, 6.652, 20.446], [9.37, 4.876, 19.082], [7.535, 8.347, 23.32], [4.958, 6.446, 18.978], [4.011, 1.339, 15.407], [5.057, 4.284, 19.822], [3.701, 10.098, 22.839], [4.949, 6.596, 24.423], [6.422, 6.596, 23.032], [3.702, 6.6, 22.839], [4.576, 7.14, 17.103], [0.205, 10.161, 20.482], [0.844, 8.347, 24.847], [6.826, 6.612, 19.473], [6.911, 10.31, 19.343], [1.131, 4.83, 19.573], [4.82, 1.318, 20.617], [0.617, 9.489, 14.324], [0.844, 1.346, 24.847], [7.847, 4.85, 21.254], [6.094, 4.846, 24.845], [2.422, 8.58, 21.09], [2.793, 3.199, 16.23], [5.062, 2.607, 17.914], [2.756, 8.247, 14.88], [2.672, 0.113, 18.972], [9.867, 4.468, 14.987], [8.188, 6.12, 16.543], [2.971, 5.54, 14.844], [3.331, 2.616, 14.944], [7.581, 8.67, 14.845], [5.798, 4.963, 17.652], [6.66, 8.695, 17.542], [1.337, 8.136, 14.344], [9.918, 1.22, 17.138], [9.433, 0.337, 16.007], [4.066, 5.742, 12.58], [0.987, 1.258, 17.336], [5.855, 3.726, 18.565], [4.962, 0.011, 17.669], [4.925, 8.755, 19.455], [6.626, 7.24, 15.972], [7.213, 3.217, 18.972], [9.509, 0.807, 18.589], [0.6, 7.188, 15.331], [5.878, 9.618, 18.493], [2.241, 2.326, 13.884], [2.906, 5.957, 18.846], [0.887, 5.137, 17.458], [2.343, 6.714, 16.736], [4.211, 5.24, 14.066]]}, "structure_after_r2SCAN": {"cell_angstrom": [10.5, 10.5, 30.0], "elements": "O Si O Si O O O O O O Si O Si O O O O Si O Si O O O Si O O Si O O O O Si Si Si O O Si O Si O O O O O O O Si Si Si O Si O Si Si O Si O O O O Si O Si Si O O O O O O Si O O Hf O O Hf Hf Hf Hf O Hf O O Hf O Hf Hf Hf Hf O Hf O O O Hf O O Hf Hf O O O O O O O O O O O Hf Hf O O O O O Hf O Hf Hf O Hf Hf O O O Hf O O O O O O O Hf O O O O O O O O O O O O O P O O O P P O O O P O O Pa O O O P O O O Pa P", "tags": "0111001110100100101001000110011000001110001100011101000001111011111110112112122221121222211112211221122221221212112122212112111222211211111212111111111111111111111111111111", "positions_angstrom": [[3.092, 1.121, 7.519], [10.069, 7.355, 12.024], [5.106, 6.159, 9.902], [5.89, 9.005, 10.802], [2.183, 6.984, 5.728], [3.866, 6.94, 7.768], [1.716, 2.543, 9.048], [10.407, 7.235, 10.438], [4.568, 1.178, 10.009], [9.058, 6.115, 8.437], [3.517, 0.049, 10.533], [5.565, 9.463, 7.361], [1.804, 0.98, 8.484], [7.961, 3.878, 13.268], [3.583, 2.873, 5.705], [0.832, 9.074, 6.366], [9.529, 1.857, 10.217], [8.568, 6.41, 6.927], [2.16, 10.43, 9.642], [7.041, 9.083, 7.922], [3.903, 4.361, 8.002], [9.521, 5.906, 12.488], [1.005, 6.893, 8.039], [4.42, 4.039, 6.488], [9.868, 6.897, 6.037], [5.979, 7.725, 11.776], [5.974, 1.306, 10.817], [9.535, 0.22, 5.358], [8.294, 2.97, 7.988], [0.757, 1.069, 11.965], [4.284, 9.126, 10.47], [8.001, 0.454, 5.891], [0.483, 0.132, 6.093], [3.167, 1.306, 5.914], [6.786, 10.088, 5.153], [8.024, 4.979, 6.304], [1.784, 3.899, 9.94], [6.279, 5.161, 11.99], [7.057, 3.789, 11.941], [7.524, 7.674, 7.168], [7.779, 2.079, 5.712], [0.487, 0.898, 7.54], [6.869, 8.86, 9.511], [10.198, 3.326, 12.321], [7.997, 10.326, 7.42], [5.934, 3.531, 6.694], [3.774, 6.914, 6.124], [8.243, 2.563, 9.536], [2.12, 1.87, 12.219], [3.192, 0.667, 12.004], [7.532, 3.424, 6.636], [5.375, 6.111, 14.492], [3.947, 5.738, 8.875], [5.308, 9.598, 5.764], [4.627, 8.132, 5.412], [0.841, 7.464, 6.516], [4.285, 0.281, 5.346], [7.031, 1.504, 9.634], [6.26, 10.384, 11.571], [9.115, 8.576, 12.445], [9.84, 1.818, 11.826], [4.343, 5.45, 5.66], [0.001, 6.223, 9.176], [5.311, 6.288, 11.498], [7.872, 3.799, 10.53], [0.375, 4.703, 9.664], [2.268, 3.242, 11.365], [2.738, 5.25, 9.847], [8.752, 1.031, 12.717], [1.712, 0.873, 5.281], [9.496, 4.467, 13.246], [6.048, 2.513, 11.891], [3.655, 3.494, 22.463], [3.488, 1.851, 17.306], [2.325, 4.922, 20.787], [8.855, 8.74, 24.418], [8.89, 9.945, 13.928], [10.152, 3.489, 24.046], [2.241, 8.742, 22.945], [4.904, 3.49, 24.048], [6.376, 10.49, 22.656], [8.596, 3.604, 20.177], [0.106, 3.353, 19.878], [8.904, 6.988, 22.46], [8.58, 10.406, 20.182], [8.855, 1.742, 24.418], [10.152, 6.989, 24.046], [10.153, 10.488, 24.047], [7.489, 1.739, 22.942], [9.624, 4.866, 16.604], [0.272, 6.858, 20.027], [3.653, 10.579, 20.354], [9.15, 2.923, 16.608], [8.904, 10.488, 22.46], [3.606, 8.742, 24.421], [3.626, 3.352, 20.408], [2.289, 1.704, 20.848], [3.606, 5.246, 24.422], [2.24, 5.242, 22.946], [0.842, 8.699, 19.43], [4.231, 3.907, 13.938], [0.796, 5.24, 24.468], [3.606, 1.743, 24.42], [8.856, 5.241, 24.419], [1.127, 6.991, 22.657], [1.495, 8.582, 17.584], [8.906, 3.49, 22.46], [6.049, 8.739, 24.466], [9.323, 8.711, 19.048], [6.377, 3.489, 22.657], [1.027, 7.688, 12.784], [4.903, 10.489, 24.047], [0.915, 1.638, 19.189], [7.679, 8.733, 20.888], [6.048, 1.739, 24.469], [2.484, 3.148, 18.672], [1.126, 3.49, 22.659], [1.127, 10.492, 22.658], [7.49, 5.239, 22.942], [7.993, 1.794, 20.79], [2.239, 1.741, 22.946], [8.529, 7.06, 20.066], [9.4, 5.169, 18.7], [7.489, 8.74, 22.943], [4.886, 6.893, 18.832], [4.118, 1.648, 15.21], [5.028, 4.726, 19.52], [3.655, 10.491, 22.462], [4.903, 6.989, 24.046], [6.376, 6.989, 22.655], [3.655, 6.992, 22.462], [4.535, 7.541, 16.946], [0.179, 10.532, 20.136], [0.798, 8.74, 24.47], [6.843, 7.024, 18.913], [6.873, 10.69, 19.06], [1.069, 5.179, 19.252], [4.746, 1.722, 20.144], [0.357, 9.671, 14.192], [0.798, 1.739, 24.47], [7.796, 5.268, 20.854], [6.048, 5.238, 24.468], [2.395, 8.956, 20.708], [2.71, 3.425, 15.993], [5.035, 3.049, 17.617], [2.548, 8.523, 14.673], [2.582, 0.492, 18.618], [10.117, 4.595, 14.69], [8.235, 6.205, 16.166], [2.86, 5.809, 14.688], [3.316, 2.841, 14.746], [7.478, 8.728, 14.697], [5.709, 5.393, 17.324], [6.614, 9.127, 17.2], [1.112, 8.341, 14.208], [9.69, 1.506, 16.873], [9.165, 0.545, 15.821], [3.968, 5.99, 12.443], [0.746, 1.572, 17.022], [5.82, 4.172, 18.252], [4.933, 0.396, 17.438], [4.918, 9.12, 19.185], [6.622, 7.365, 15.979], [7.181, 3.68, 18.635], [9.318, 1.208, 18.363], [0.466, 7.385, 15.226], [5.866, 9.993, 18.207], [2.22, 2.41, 13.754], [2.86, 6.397, 18.597], [0.967, 5.43, 17.157], [2.345, 7.069, 16.53], [4.11, 5.512, 13.929]]}, "run_times": ["melt and quench of 2 cells with the learned potential PET-MAD, 64 runs (172 atoms): 2,131 to 17,304 s each on 4 vCPUs (AMD EPYC, Intel Xeon).", "r²SCAN relaxation, 128 runs (172 atoms): 285 to 2,963 s each on 16 vCPUs (AMD EPYC, Intel Xeon).", "HSE06 single point, 4 runs (172 atoms): 396 to 627 s each on 16 vCPUs (AMD EPYC)."]}